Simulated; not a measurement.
{"formula": "Ba6Ir2In", "space_group": "Immm", "property": "relaxed structure and formation energy", "method": {"name": "r²SCAN", "program": "our DFT code", "known_error": "On alloys and other crystals with few anions or none in our tests, it missed measured formation enthalpies by 0.05 eV per atom and volumes by 1.5% on average. Its competing phases and elements may have used any of our builds. Put on one zero, their energies agreed within 0.13 meV per atom in nine of ten, but about one magnetic run in fifty ended in another state."}, "notes": ["A learned potential took the relaxation's first steps, and DFT finished it. No distortion of lower symmetry was looked for, except any that an order of spins or orbitals brings, so the crystal may be unstable against one.", "The values with spin–orbit coupling rest on a further run, with no atom moved and the spins started along c. All the others leave it out. In our tests on six compounds, our DFT code and VASP differed by 0.01 eV per atom on average in the coupling's effect on the formation energy.", "The hull is built from a list of measured and predicted phases of these elements, in the same method. Most of those were relaxed by a learned potential and then loosely by DFT, which in a few left the potential's cell as it was.", "In our tests the cohesive energies of 22 transition metals missed by 0.4 eV per atom on average, and a compound carries its elements' errors in proportion.", "The states at the Fermi level are averaged over about 0.1 eV.", "A label such as Ba1 counts that element's sites, in the structure's order.", "The formation energy is relative to bcc Ba, fcc Ir and tetragonal In.", "Our list of phases has no other structure of this formula, so none was compared.", "r²SCAN can give a metal moments that are too large, or that the real one lacks, and can choose the wrong order."], "caution": "Some of these results are doubtful; see the notes after them.", "values": {"formation_energy_eV_per_atom": -0.25, "energy_above_hull_meV_per_atom": 72, "cohesive_energy_eV_per_atom": 3.46, "band_gap_eV": 0.0, "states_at_fermi_level_per_eV_per_atom": 0.51, "unenhanced_sommerfeld_coefficient_mJ_per_K2_per_mol_of_atoms": 1.21, "density_g_per_cm3": 6.24, "volume_Å3_per_atom": 39.1, "magnetic_order": "ferromagnetic", "kind_of_order_is_decided_in_this_method": false, "net_moment_μB_per_formula_unit": 0.76, "formation_energy_with_spin_orbit_eV_per_atom": -0.235, "band_gap_with_spin_orbit_eV": 0.0, "states_at_fermi_level_with_spin_orbit_per_eV_per_atom": 0.55, "dimensions_of_bonding": 3, "is_polar": false, "nearest_neighbours_Å": {"Ir–Ir": 2.58, "Ba–Ir": 3.16, "Ba–In": 3.49}, "neighbours": {"Ba1": "2 Ir at 3.16 and 3.76 Å, 2 In at 3.49 and 4.10 Å and 6 Ba (2 at 3.81, 2 at 4.13 and 2 at 4.14 Å)", "Ba2": "3 Ir (2 at 3.21 and 1 at 3.23 Å), 2 Ba at 3.81 Å and 1 In at 3.92 Å", "Ba3": "3 Ir (2 at 3.21 and 1 at 3.96 Å, the nearest two 48° apart), 2 In at 3.81 and 4.16 Å and 5 Ba (1 at 4.01, 2 at 4.13 and 2 at 4.14 Å)", "Ir1 and Ir2": "1 Ir at 2.58 to 2.62 Å and 8 Ba (6 at 3.16 to 3.23 and 2 at 3.76 to 3.96 Å)", "In1": "12 Ba (4 at 3.92, 4 at 4.10 and 4 at 4.16 Å) [icosahedron]", "In2": "8 Ba (4 at 3.49 and 4 at 3.81 Å)"}, "lowest_mixture_of_other_formulas": [{"formula": "Ba28In11", "space_group": "Imm2", "share_of_atoms": 0.394, "formation_energy_eV_per_atom": -0.395, "structure_is_by_analogy": true}, {"formula": "Ba8Ir7", "space_group": "P-6m2", "share_of_atoms": 0.379, "formation_energy_eV_per_atom": -0.312, "structure_is_from": "our own calculations"}, {"formula": "Ba4Ir", "space_group": "Cmmm", "share_of_atoms": 0.227, "formation_energy_eV_per_atom": -0.211, "structure_is_from": "OQMD"}], "energy_above_that_mixture_meV_per_atom": 72}, "structure": {"cell": {"a": 10.774, "b": 11.13, "c": 11.739}, "sites": [["Ba", "8l", 0, 0.2848, 0.2165], ["Ba", "8m", 0.1922, 0, 0.1776], ["Ba", "8n", 0.3011, 0.3198, 0], ["Ir", "4g", 0, 0.1159, 0], ["Ir", "4i", 0, 0, 0.3883], ["In", "2b", 0, 0.5, 0.5], ["In", "2d", 0.5, 0, 0.5]], "relaxed_in": "r²SCAN", "before_relaxation": {"source": "a calculated one from the Alexandria database", "space_group": "Immm", "cell": {"a": 10.823, "b": 11.164, "c": 11.84}, "sites": [["Ba", "8l", 0, 0.2845, 0.2213], ["Ba", "8m", 0.1946, 0, 0.1791], ["Ba", "8n", 0.2955, 0.3169, 0], ["Ir", "4g", 0, 0.1158, 0], ["Ir", "4i", 0, 0, 0.3905], ["In", "2b", 0, 0.5, 0.5], ["In", "2d", 0.5, 0, 0.5]]}}, "notes_on_the_results": {"notes": ["The magnetic order is undecided, since the runs disagree on how the lowest states rank.", "In its magnetic order, a distortion shifts atoms by up to 0.07 Å, which is averaged out in the structure that is given."]}, "run_times": {"relaxation_and_ground_state": ["The learned potential PET-MAD, first guess at the structure, which DFT may not use (18 atoms): 15 s on 4 vCPUs (AMD EPYC).", "Our DFT code, r²SCAN single point (18 atoms, 16 k-points, spin-polarised): 69 s on 4 vCPUs (Intel Xeon).", "Our DFT code, r²SCAN single point, 5 runs (light settings): from 18 s (18 atoms, 72 k-points) to 2.8 min (36 atoms, 32 k-points, spin-polarised) on 16 vCPUs (Intel Xeon), summing to 5.6 min.", "Our DFT code, r²SCAN relaxation, 5 runs (spin-polarised): from 2.5 min (18 atoms, 72 k-points, 8 steps) to 11 min (36 atoms, 75 k-points, 4 steps) on 16 vCPUs (Intel Xeon), summing to 33 min.", "Our DFT code, r²SCAN single point with band energies (36 atoms, 75 k-points, bands at 71 k-points, spin-polarised): 20 min on 16 vCPUs (Intel Xeon).", "Our DFT code, r²SCAN single point with density of states (36 atoms, 16 k-points, 128-point k-mesh for the density of states, spin-polarised): 2.7 min on 16 vCPUs (Intel Xeon).", "Our DFT code, r²SCAN+SOC single point with density of states (36 atoms, 16 k-points, 128-point k-mesh for the density of states): 5.9 min on 16 vCPUs (Intel Xeon).", "Together these used 18 vCPU-hours."]}}